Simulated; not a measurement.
{"formula": "Ca2Pt4AgSn3", "space_group": "P-4m2", "property": "electric field gradients and quadrupole couplings", "method": {"name": "r²SCAN", "program": "dft", "known_error": "These runs use's own PAW data, which differ from the ground state's."}, "notes": ["The gradients are for atoms at rest. Vzz is the tensor's principal value of largest size. A coupling is the size of eQVzz/h, for the isotope's tabulated quadrupole moment Q (Stone, IAEA, INDC(NDS)-0833, 2021). A site's number counts its element's sites in the structure's order.", "Spin–orbit coupling is left out, which can move the gradients at and beside Pt and Sn. In our tests it moved some heavy elements' by next to nothing, and Bi's in Bi₂Se₃ by over half."], "caution": "Some of these results are doubtful; see the notes after them.", "values": {"sites": {"Ca": {"Vzz_1e21_V_per_m2": 1.93, "asymmetry": 0.13, "isotope": "43Ca", "quadrupole_coupling_size_MHz": 1.9, "highest_NQR_line_MHz": 0.407}, "Pt1": {"Vzz_1e21_V_per_m2": 2.44, "asymmetry": 0.0, "Vzz_axis": "along c"}, "Pt2": {"Vzz_1e21_V_per_m2": 1.67, "asymmetry": 0.0, "Vzz_axis": "along c"}, "Pt3": {"Vzz_1e21_V_per_m2": 10.7, "asymmetry": 0.93, "Vzz_axis": "at right angles to c"}, "Ag": {"Vzz_1e21_V_per_m2": -0.19, "asymmetry": 0.0}, "Sn1": {"Vzz_1e21_V_per_m2": -7.62, "asymmetry": 0.0}, "Sn2": {"Vzz_1e21_V_per_m2": -10.4, "asymmetry": 0.05}}}, "structure": {"cell": {"a": 4.287, "c": 11.703}, "sites": [["Ca", "2g", 0, 0.5, 0.2615], ["Pt", "1a", 0, 0, 0], ["Pt", "1b", 0.5, 0.5, 0], ["Pt", "2g", 0, 0.5, 0.6462], ["Ag", "1c", 0.5, 0.5, 0.5], ["Sn", "1d", 0, 0, 0.5], ["Sn", "2g", 0, 0.5, 0.8663]], "relaxed_in": "r²SCAN", "starting_structure": "a calculated one from the Alexandria database"}, "ground_state": {"method": "r²SCAN", "program": "dft", "energy_above_hull_meV_per_atom": 78, "magnetic_order": "none"}, "notes_on_the_results": {"notes": ["At Pt1, a coarser mesh of k-points changes the gradient by 8%.", "At Pt2, a coarser mesh of k-points changes the gradient by 21%.", "By Löwdin's projections in the DFT code, Pt1's d orbitals hold 9.09 electrons, and dxy + dx²−y² − (dxz + dyz)/2 − dz² is −0.04, with z along the axis of Vzz; Pt2's d orbitals hold 9.09 electrons, and dxy + dx²−y² − (dxz + dyz)/2 − dz² is −0.03, with z along the axis of Vzz; Pt3's d orbitals hold 9.19 electrons, and dxy + dx²−y² − (dxz + dyz)/2 − dz² is −0.11, with z along the axis of Vzz. These counts move charge from anions to cations, so they compare only between sites with like neighbours, and to about 0.03 electron. A positive imbalance makes Vzz more positive, but uneven p orbitals, which aren't counted, often outweigh it.", "The gradient at Pt1, Pt2 and Pt3 is what is left of large parts that cancel.", "At Ca, Ag, Sn1 and Sn2, a coarser mesh of k-points may change the gradient by up to a quarter, or by 0.04 × 10²¹ V/m² where it is small.", "We haven't compared a gradient at Pt1, Pt2 and Pt3 with measurement, so the known error doesn't cover it.", "Where the asymmetry is near 1, Vzz's sign and axis say little."]}, "run_times": {"this_property": ["r²SCAN single point with electric field gradients (10 atoms, 1,960 k-points): 1.8 min on 4 vCPUs (Intel Xeon).", "r²SCAN single point with electric field gradients on a coarser k-mesh as a check (10 atoms, 864 k-points): 2.7 min on 4 vCPUs (Intel Xeon).", "r²SCAN single point (10 atoms, 384 k-points): 76 s on 4 vCPUs (Intel Xeon).", "Together these used 23 vCPU-minutes."]}}